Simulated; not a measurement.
{"material": "Fe(110) on Ta₃N₅(110) (pseudobrookite structure)", "family": "metal films on covalent crystals", "design": {"metal": "Fe(110)", "substrate": "Ta3N5(110)"}, "interface": "Fe(110) on Ta₃N₅(110) (pseudobrookite structure)", "metal_structure": "bcc", "model": "A clean film on a clean face, at 0 K. It is strained to a common cell with at least six of its atoms to a layer, and never to a smaller one or a multiple of that, even where the two lattices match, so it usually meets the face at many different sites. The work of adhesion is the work to part them, or twice the metal's surface energy if that is less. The contact angle follows from it by the Young–Dupré equation.", "method": "r²SCAN+rVV10 with PAW at 450 eV, in the DFT code. The learned potential PET-MAD searched for the face's reconstruction and the film's placing, and DFT relaxed the lowest that it found, with the ceramic's lower half held and the film's outer layers rigid. There is no dipole correction. Each material's crystal and surface energy, and an insulator's band edges, were calculated once beforehand, and aren't among this design's timed runs.", "check_against_measurements": {"summary": "This method failed its check. The work of adhesion was compared with published wetting, mostly read at second hand. Nearly all is of liquid drops, whose works were divided by 0.78, the median ratio of the liquids' measured tensions to the calculated surface energies. On 27 pairs, changes were 0.65 J/m² off, where 0.45 was allowed and predicting none gives 0.61, and the values were 0.7 J/m² too high on average, perhaps because the measured faces were oxidised. Changes of metal on one crystal were 0.44 off, against 0.70, and changes of crystal 0.92, against 0.36. The angle was not scored, and the height and the barrier are unchecked. Only six of the listed crystals were compared, and no film of Sb, Bi or a compound.", "properties": {}}, "warnings": ["A barrier below about 1 eV may be no barrier at all, since r²SCAN's Fermi level stops near its own conduction edge, which lies up to 0.8 eV below HSE06's.", "PET-MAD has no spin and distorts iron films, so this placing is little better than random. A defect left in the film can lower the work by about 0.25 J/m².", "The pair was screened for reactions by a potential with no spin, which can miss this metal's."], "work_of_adhesion_J_per_m2": 2.5, "work_to_part_J_per_m2": 2.5, "work_to_part_before_sides_relax_J_per_m2": 3.33, "work_to_part_by_PET_MAD_J_per_m2": 2.95, "given_back_as_sides_relax_J_per_m2": {"film": 0.14, "ceramic": 0.69}, "contact_angle_degrees": 97, "metal_surface_energy_J_per_m2": 2.84, "ceramic_surface_energy_mean_of_both_faces_J_per_m2": 1.48, "first_layer_above_highest_ceramic_atom_angstrom": 1.49, "first_layer_to_nearest_ceramic_atom": {"Fe–N": {"least_angstrom": 1.88, "mean_angstrom": 2.33, "film_atoms": 20, "film_atoms_near_the_least": 12, "near_means_within_angstrom": 0.35}, "Fe–Ta": {"least_angstrom": 2.5, "mean_angstrom": 2.89, "film_atoms": 20, "film_atoms_near_the_least": 9, "near_means_within_angstrom": 0.35}}, "in_the_top_angstrom_of_a_cell_of_the_bare_face": "5 N and 3 Ta", "area_angstrom2": 112.4, "film_principal_strains": [0.0175, -0.0412], "angle_as_laid_between_film_shortest_in_plane_bond_and_face_shortest_repeat_degrees": 56.3, "k_mesh": [5, 2, 1], "electron_barrier_with_HSE06_edges_eV": 0.41, "ceramic_HSE06_gap_on_its_mesh_eV": 2.29, "barrier_range_over_the_middle_atoms_eV": 0.26, "barrier_definition": "The bulk's HSE06 conduction edge, lined up on the electrostatic potential at the slab's middle atoms, less the slab's r²SCAN+rVV10 Fermi level. The range is the span of those atoms' line-ups. That span is between single sites of a thin, relaxed slab, and isn't the mean's error. In 173 test designs the innermost atoms alone moved the mean by at most about 0.25 eV.", "bulk_HSE06_and_r2SCAN_edges_seconds_on_16_CPUs": 50, "crystals": ["Ta₃N₅ is indexed in Cmcm, with a = 3.869 Å, b = 10.242 Å, c = 10.269 Å, as DFT relaxed it. It started from the Crystallography Open Database's entry 1005006, which PET-MAD relaxed first."], "structure_relaxed_by_PET_MAD": {"cell_angstrom": [[0.0, 5.474, 0.0], [-20.538, 0.0, 0.0], [0.0, 0.0, 27.608]], "elements": ["N", "N", "N", "N", "N", "N", "Ta", "Ta", "Ta", "Ta", "Ta", "Ta", "N", "N", "N", "N", "N", "N", "N", "N", "Ta", "Ta", "Ta", "Ta", "Ta", "Ta", "N", "N", "N", "N", "N", "N", "N", "N", "N", "N", "N", "N", "Ta", "Ta", "Ta", "Ta", "Ta", "Ta", "N", "N", "N", "N", "N", "N", "N", "N", "Ta", "Ta", "Ta", "Ta", "Ta", "Ta", "N", "N", "N", "N", "N", "N", "N", "N", "N", "N", "N", "N", "Ta", "Ta", "Ta", "Ta", "Ta", "Ta", "N", "N", "N", "N", "N", "N", "N", "N", "Ta", "Ta", "Ta", "Ta", "Ta", "Ta", "N", "N", "N", "N", "N", "N", "Fe", "Fe", "Fe", "Fe", "Fe", "Fe", "Fe", "Fe", "Fe", "Fe", "Fe", "Fe", "Fe", "Fe", "Fe", "Fe", "Fe", "Fe", "Fe", "Fe", "Fe", "Fe", "Fe", "Fe", "Fe", "Fe", "Fe", "Fe", "Fe", "Fe", "Fe", "Fe", "Fe", "Fe", "Fe", "Fe", "Fe", "Fe", "Fe", "Fe", "Fe", "Fe", "Fe", "Fe", "Fe", "Fe", "Fe", "Fe", "Fe", "Fe", "Fe", "Fe", "Fe", "Fe", "Fe", "Fe", "Fe", "Fe", "Fe", "Fe", "Fe", "Fe", "Fe", "Fe", "Fe", "Fe", "Fe", "Fe", "Fe", "Fe", "Fe", "Fe", "Fe", "Fe", "Fe", "Fe", "Fe", "Fe", "Fe", "Fe"], "positions_angstrom": [[-0.776, 0.036, 5.5], [-11.045, 0.036, 5.5], [-4.36, 0.037, 5.501], [-14.629, 0.037, 5.501], [-7.702, 4.826, 5.829], [-17.972, 4.826, 5.829], [-2.567, 4.678, 6.057], [-12.836, 4.678, 6.057], [-5.754, 4.143, 6.212], [-16.023, 4.143, 6.212], [-9.651, 4.142, 6.213], [-19.92, 4.142, 6.213], [-1.256, 3.118, 6.431], [-11.525, 3.118, 6.431], [-3.881, 3.115, 6.414], [-14.15, 3.115, 6.414], [-9.062, 2.206, 6.679], [-19.332, 2.206, 6.679], [-6.342, 2.207, 6.684], [-16.611, 2.207, 6.684], [-4.527, 1.451, 7.017], [-14.796, 1.451, 7.017], [-0.609, 1.45, 7.02], [-10.878, 1.45, 7.02], [-7.702, 0.859, 7.236], [-17.971, 0.859, 7.236], [-2.568, 0.352, 7.558], [-12.837, 0.352, 7.558], [-9.551, 5.156, 7.774], [-19.82, 5.156, 7.774], [-5.855, 5.155, 7.775], [-16.124, 5.155, 7.775], [-0.764, 1.585, 9.109], [-11.033, 1.585, 9.109], [-4.371, 1.586, 9.109], [-14.64, 1.586, 9.109], [-7.702, 0.893, 9.326], [-17.972, 0.893, 9.326], [-2.568, 0.529, 9.588], [-12.837, 0.529, 9.588], [-5.751, 5.379, 9.769], [-16.02, 5.379, 9.769], [-9.652, 5.379, 9.769], [-19.921, 5.379, 9.769], [-1.223, 4.551, 10.082], [-11.492, 4.551, 10.082], [-3.912, 4.551, 10.082], [-14.181, 4.551, 10.082], [-9.035, 3.667, 10.4], [-19.312, 3.652, 10.438], [-6.373, 3.663, 10.397], [-16.613, 3.639, 10.438], [-4.532, 2.812, 10.675], [-14.763, 2.802, 10.679], [-0.611, 2.826, 10.671], [-10.872, 2.79, 10.672], [-7.711, 2.182, 10.872], [-17.939, 2.173, 10.9], [-2.61, 1.86, 11.122], [-12.833, 1.831, 11.144], [-9.488, 1.222, 11.369], [-19.746, 1.151, 11.34], [-5.912, 1.172, 11.442], [-16.172, 1.114, 11.368], [-0.762, 2.968, 12.718], [-11.042, 2.861, 12.755], [-4.452, 3.046, 12.738], [-14.68, 2.841, 12.77], [-7.711, 2.405, 13.064], [-17.932, 2.174, 13.018], [-2.549, 1.985, 13.14], [-12.866, 1.875, 13.223], [-5.867, 1.701, 13.453], [-16.043, 1.192, 13.413], [-9.657, 1.423, 13.471], [-20.011, 1.339, 13.307], [-1.263, 0.438, 13.401], [-11.439, 0.699, 14.28], [-3.835, 0.924, 14.468], [-14.142, 0.294, 13.458], [-9.243, 4.987, 13.337], [-19.352, 5.153, 14.178], [-6.35, 5.363, 14.078], [-16.608, 4.874, 14.15], [-4.395, 4.464, 14.315], [-14.717, 4.119, 14.282], [-0.725, 4.26, 14.378], [-10.941, 4.227, 14.28], [-7.822, 4.096, 14.238], [-18.158, 3.613, 14.418], [-2.615, 3.526, 14.454], [-12.817, 3.226, 14.777], [-9.552, 2.924, 15.18], [-20.005, 2.558, 14.962], [-5.683, 3.027, 15.197], [-15.777, 2.101, 15.221], [-35.488, 6.175, 16.327], [-37.703, 7.294, 16.433], [-31.549, 5.994, 16.3], [-33.488, 7.476, 16.386], [-35.643, 8.592, 16.623], [-37.406, 4.777, 16.221], [-27.277, 5.715, 16.192], [-29.362, 7.015, 16.241], [-31.393, 8.478, 16.512], [-33.51, 4.345, 16.359], [-23.315, 5.986, 16.293], [-25.304, 7.167, 16.167], [-27.482, 8.508, 16.514], [-29.505, 4.486, 16.413], [-19.177, 5.578, 16.259], [-21.118, 7.101, 16.236], [-23.135, 8.718, 16.309], [-25.371, 4.22, 16.631], [-19.289, 8.631, 16.573], [-21.332, 4.647, 16.759], [-36.142, 4.658, 18.233], [-38.226, 5.757, 18.176], [-32.021, 4.545, 18.216], [-34.07, 5.89, 18.185], [-36.176, 7.107, 18.318], [-38.151, 8.751, 18.214], [-27.928, 4.574, 18.222], [-30.04, 5.921, 18.198], [-32.074, 7.156, 18.262], [-34.067, 8.614, 18.286], [-23.726, 4.46, 18.231], [-25.859, 5.897, 18.184], [-27.953, 6.988, 18.195], [-29.878, 8.484, 18.252], [-19.704, 4.578, 18.316], [-21.854, 6.068, 18.287], [-23.864, 7.34, 18.145], [-25.964, 8.354, 18.316], [-19.699, 7.038, 18.2], [-21.73, 8.432, 18.23], [-35.468, 5.842, 20.09], [-37.522, 7.21, 20.09], [-31.36, 5.842, 20.09], [-33.414, 7.21, 20.09], [-35.468, 8.579, 20.09], [-37.522, 4.473, 20.09], [-27.252, 5.842, 20.09], [-29.306, 7.21, 20.09], [-31.36, 8.579, 20.09], [-33.414, 4.473, 20.09], [-23.145, 5.842, 20.09], [-25.199, 7.21, 20.09], [-27.252, 8.579, 20.09], [-29.306, 4.473, 20.09], [-19.037, 5.842, 20.09], [-21.091, 7.21, 20.09], [-23.145, 8.579, 20.09], [-25.199, 4.473, 20.09], [-19.037, 8.579, 20.09], [-21.091, 4.473, 20.09], [-35.468, 4.473, 22.108], [-37.522, 5.842, 22.108], [-31.36, 4.473, 22.108], [-33.414, 5.842, 22.108], [-35.468, 7.21, 22.108], [-37.522, 8.579, 22.108], [-27.252, 4.473, 22.108], [-29.306, 5.842, 22.108], [-31.36, 7.21, 22.108], [-33.414, 8.579, 22.108], [-23.145, 4.473, 22.108], [-25.199, 5.842, 22.108], [-27.252, 7.21, 22.108], [-29.306, 8.579, 22.108], [-19.037, 4.473, 22.108], [-21.091, 5.842, 22.108], [-23.145, 7.21, 22.108], [-25.199, 8.579, 22.108], [-19.037, 7.21, 22.108], [-21.091, 8.579, 22.108]]}, "structure_relaxed_by_DFT": {"cell_angstrom": [[0.0, 5.474, 0.0], [-20.538, 0.0, 0.0], [0.0, 0.0, 27.608]], "elements": ["N", "N", "N", "N", "N", "N", "Ta", "Ta", "Ta", "Ta", "Ta", "Ta", "N", "N", "N", "N", "N", "N", "N", "N", "Ta", "Ta", "Ta", "Ta", "Ta", "Ta", "N", "N", "N", "N", "N", "N", "N", "N", "N", "N", "N", "N", "Ta", "Ta", "Ta", "Ta", "Ta", "Ta", "N", "N", "N", "N", "N", "N", "N", "N", "Ta", "Ta", "Ta", "Ta", "Ta", "Ta", "N", "N", "N", "N", "N", "N", "N", "N", "N", "N", "N", "N", "Ta", "Ta", "Ta", "Ta", "Ta", "Ta", "N", "N", "N", "N", "N", "N", "N", "N", "Ta", "Ta", "Ta", "Ta", "Ta", "Ta", "N", "N", "N", "N", "N", "N", "Fe", "Fe", "Fe", "Fe", "Fe", "Fe", "Fe", "Fe", "Fe", "Fe", "Fe", "Fe", "Fe", "Fe", "Fe", "Fe", "Fe", "Fe", "Fe", "Fe", "Fe", "Fe", "Fe", "Fe", "Fe", "Fe", "Fe", "Fe", "Fe", "Fe", "Fe", "Fe", "Fe", "Fe", "Fe", "Fe", "Fe", "Fe", "Fe", "Fe", "Fe", "Fe", "Fe", "Fe", "Fe", "Fe", "Fe", "Fe", "Fe", "Fe", "Fe", "Fe", "Fe", "Fe", "Fe", "Fe", "Fe", "Fe", "Fe", "Fe", "Fe", "Fe", "Fe", "Fe", "Fe", "Fe", "Fe", "Fe", "Fe", "Fe", "Fe", "Fe", "Fe", "Fe", "Fe", "Fe", "Fe", "Fe", "Fe", "Fe"], "positions_angstrom": [[-0.776, 0.036, 5.5], [-11.045, 0.036, 5.5], [-4.36, 0.037, 5.501], [-14.629, 0.037, 5.501], [-7.702, 4.826, 5.829], [-17.972, 4.826, 5.829], [-2.567, 4.678, 6.057], [-12.836, 4.678, 6.057], [-5.754, 4.143, 6.212], [-16.023, 4.143, 6.212], [-9.651, 4.142, 6.213], [-19.92, 4.142, 6.213], [-1.256, 3.118, 6.431], [-11.525, 3.118, 6.431], [-3.881, 3.115, 6.414], [-14.15, 3.115, 6.414], [-9.062, 2.206, 6.679], [-19.332, 2.206, 6.679], [-6.342, 2.207, 6.684], [-16.611, 2.207, 6.684], [-4.527, 1.451, 7.017], [-14.796, 1.451, 7.017], [-0.609, 1.45, 7.02], [-10.878, 1.45, 7.02], [-7.702, 0.859, 7.236], [-17.971, 0.859, 7.236], [-2.568, 0.352, 7.558], [-12.837, 0.352, 7.558], [-9.551, 5.156, 7.774], [-19.82, 5.156, 7.774], [-5.855, 5.155, 7.775], [-16.124, 5.155, 7.775], [-0.764, 1.585, 9.109], [-11.033, 1.585, 9.109], [-4.371, 1.586, 9.109], [-14.64, 1.586, 9.109], [-7.702, 0.893, 9.326], [-17.972, 0.893, 9.326], [-2.568, 0.529, 9.588], [-12.837, 0.529, 9.588], [-5.751, 5.379, 9.769], [-16.02, 5.379, 9.769], [-9.652, 5.379, 9.769], [-19.921, 5.379, 9.769], [-1.223, 4.551, 10.082], [-11.492, 4.551, 10.082], [-3.912, 4.551, 10.082], [-14.181, 4.551, 10.082], [-9.052, 3.65, 10.394], [-19.303, 3.644, 10.403], [-6.37, 3.646, 10.399], [-16.612, 3.641, 10.412], [-4.526, 2.822, 10.708], [-14.764, 2.812, 10.699], [-0.608, 2.82, 10.712], [-10.904, 2.807, 10.689], [-7.712, 2.207, 10.886], [-17.965, 2.202, 10.903], [-2.572, 1.879, 11.099], [-12.827, 1.822, 11.144], [-9.548, 1.175, 11.345], [-19.762, 1.136, 11.345], [-5.92, 1.139, 11.352], [-16.131, 1.136, 11.376], [-0.71, 2.938, 12.757], [-11.02, 2.94, 12.753], [-4.43, 2.967, 12.752], [-14.611, 2.983, 12.751], [-7.734, 2.249, 12.953], [-17.95, 2.227, 12.951], [-2.575, 1.901, 13.141], [-12.817, 1.98, 13.27], [-5.706, 1.374, 13.38], [-15.999, 1.33, 13.395], [-9.632, 1.351, 13.362], [-19.964, 1.32, 13.376], [-1.255, 0.453, 13.718], [-11.423, 0.643, 14.147], [-3.907, 0.467, 13.704], [-14.146, 0.519, 13.8], [-9.067, 4.967, 13.514], [-19.318, 5.058, 14.092], [-6.374, 5.168, 14.22], [-16.62, 5.074, 14.088], [-4.499, 4.212, 14.433], [-14.782, 4.21, 14.3], [-0.664, 4.202, 14.402], [-10.802, 4.231, 14.286], [-7.733, 3.717, 14.311], [-17.992, 3.582, 14.415], [-2.583, 3.276, 14.602], [-12.818, 3.264, 14.854], [-9.486, 2.768, 15.111], [-19.743, 2.402, 15.07], [-5.938, 2.516, 15.026], [-16.119, 2.614, 15.058], [-35.375, 5.822, 16.702], [-37.504, 7.195, 16.593], [-31.38, 5.79, 16.634], [-33.376, 7.182, 16.392], [-35.477, 8.536, 16.692], [-37.49, 4.556, 16.638], [-27.186, 5.736, 16.315], [-29.285, 7.136, 16.576], [-31.309, 8.537, 16.676], [-33.406, 4.373, 16.533], [-23.109, 5.852, 16.588], [-25.183, 7.218, 16.512], [-27.156, 8.603, 16.704], [-29.29, 4.457, 16.658], [-19.08, 5.79, 16.266], [-21.051, 7.234, 16.526], [-23.109, 8.666, 16.477], [-25.109, 4.515, 16.912], [-19.049, 8.622, 16.711], [-21.096, 4.522, 16.894], [-35.43, 4.452, 18.695], [-37.485, 5.844, 18.664], [-31.338, 4.454, 18.687], [-33.382, 5.829, 18.602], [-35.434, 7.196, 18.688], [-37.508, 8.565, 18.677], [-27.23, 4.485, 18.679], [-29.282, 5.829, 18.662], [-31.334, 7.175, 18.667], [-33.378, 8.546, 18.63], [-23.115, 4.469, 18.7], [-25.162, 5.888, 18.716], [-27.236, 7.169, 18.622], [-29.272, 8.543, 18.679], [-19.0, 4.505, 18.669], [-21.076, 5.892, 18.712], [-23.118, 7.219, 18.618], [-25.176, 8.54, 18.722], [-18.999, 7.18, 18.624], [-21.058, 8.545, 18.717], [-35.442, 5.831, 20.724], [-37.495, 7.199, 20.724], [-31.334, 5.831, 20.724], [-33.388, 7.199, 20.724], [-35.442, 8.568, 20.724], [-37.495, 4.462, 20.724], [-27.226, 5.831, 20.724], [-29.28, 7.199, 20.724], [-31.334, 8.568, 20.724], [-33.388, 4.462, 20.724], [-23.119, 5.831, 20.724], [-25.172, 7.199, 20.724], [-27.226, 8.568, 20.724], [-29.28, 4.462, 20.724], [-19.011, 5.831, 20.724], [-21.065, 7.199, 20.724], [-23.119, 8.568, 20.724], [-25.172, 4.462, 20.724], [-19.011, 8.568, 20.724], [-21.065, 4.462, 20.724], [-35.442, 4.462, 22.742], [-37.495, 5.831, 22.742], [-31.334, 4.462, 22.742], [-33.388, 5.831, 22.742], [-35.442, 7.199, 22.742], [-37.495, 8.568, 22.742], [-27.226, 4.462, 22.742], [-29.28, 5.831, 22.742], [-31.334, 7.199, 22.742], [-33.388, 8.568, 22.742], [-23.119, 4.462, 22.742], [-25.172, 5.831, 22.742], [-27.226, 7.199, 22.742], [-29.28, 8.568, 22.742], [-19.011, 4.462, 22.742], [-21.065, 5.831, 22.742], [-23.119, 7.199, 22.742], [-25.172, 8.568, 22.742], [-19.011, 7.199, 22.742], [-21.065, 8.568, 22.742]]}, "run_times": ["search of a film's placings with PET-MAD (176 atoms): 340 s on 16 vCPUs (AMD EPYC).", "r²SCAN+rVV10 relaxation of a slab, 2 runs (176 atoms): 2,914 to 4,820 s each on 60 vCPUs (AMD EPYC, Intel Xeon).", "r²SCAN+rVV10 relaxation of a slab, 5 runs (80 to 96 atoms): 192 to 1,861 s each on 16 vCPUs (AMD EPYC, Intel Xeon).", "r²SCAN+rVV10 levels of a slab (176 atoms): 488 s on 60 vCPUs (AMD EPYC)."]}